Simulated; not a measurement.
{"formula": "Rh2SeSCl2", "space_group": "Cm", "property": "refractive index and optical absorption", "method": {"name": "r²SCAN+rVV10 by independent particles, moved to HSE06's gap, without excitons, local fields, phonons or spin–orbit coupling", "program": "dft", "known_error": "In our tests on 54 crystals with direct gaps over 1.2 eV, it missed the refractive index measured below the gap by 3% on average, while Abbe numbers were about a quarter too high, and absorption near the edge was often only half the measured."}, "notes": ["Local fields would lower the index and the absorption most for light polarised perpendicular to its layers. In our tests on four layered semiconductors, that index less the one within the layers was 0.2 to 0.6 too high, so a large birefringence may be half the real one, and a small one many times too small or of the wrong sign.", "The onsets share the error of HSE06's gap. In our tests on 13 compounds of Ru, Rh or Os without moments, to which it gave under 2.3 eV, HSE06's gap was always wider than the measured one, by 0.35 eV on average.", "Coordinates of k are in the reciprocal axes of the conventional cell."], "caution": "Some of these results are doubtful; see the notes after them.", "structure": {"cell": {"a": 12.501, "b": 3.431, "c": 6.315, "beta": 117.33}, "sites": [["Rh", "2a", 0, 0, 0], ["Rh", "2a", 0.4956, 0, 0.4783], ["Se", "2a", 0.616, 0, 0.2712], ["S", "2a", 0.8963, 0, 0.2208], ["Cl", "2a", 0.1196, 0, 0.7797], ["Cl", "2a", 0.3714, 0, 0.6968]], "relaxed_in": "r²SCAN+rVV10", "starting_structure": "a calculated one from the Open Quantum Materials Database"}, "values": {"refractive_index_at_long_wavelengths": 2.9, "electronic_permittivity": 8.41, "refractive_index_at_589_nm": 3.36, "refractive_index_at_589_nm_by_polarisation": {"at 40° from a": 2.97, "along b": 3.52, "at 13° from c": 3.56}, "birefringence_at_long_wavelengths": 0.48, "birefringence_at_589_nm": 0.589, "abbe_number": null, "onset_of_direct_absorption_at_1_per_μm_eV": 2.25, "onset_above_band_gap_eV": 0.26, "onset_of_direct_absorption_at_10_per_μm_eV": 2.67, "direct_absorption_at_589_nm_per_μm": 0.37, "efficiency_of_an_ideal_solar_cell_0.5_μm_thick_by_direct_absorption_percent": 17.0}, "ground_state": {"method": "r²SCAN+rVV10", "program": "dft", "energy_above_hull_meV_per_atom": 21, "magnetic_order": "none"}, "notes_on_the_results": {"notes": ["Every transition is moved up by 0.98 eV, which makes the least direct gap 2.00 eV, as in HSE06. That is also its band gap, to within 0.02 eV.", "The transition across r²SCAN+rVV10's least direct gap, at the zone-boundary point k = (1, 0, −0.5), is weak: its Kane energy 2|p|²/m is 0.01 eV, as a mean over polarisations. The first transition at that point whose mean Kane energy is 1 eV or more lies 1.07 eV higher.", "Some polarisation reaches 1 per μm at 2.11 eV, and at 2.33 eV all of them do, a spread of 0.23 eV. The first polarisation lies at 4° from a and the last along b, 90° apart.", "Up to 9 eV, the mean ε₂, smoothed by 0.1 eV, has peaks of 12 at 3.9 eV and 8.2 at 6.1 eV.", "Light of 589 nm lies above the direct gap, so the index there is the real part of a complex one, which we haven't tested and which can change fast with the wavelength. The mean index rises by 0.5089 from 656 to 486 nm, for an Abbe number of 4.6, which doesn't count, since the crystal absorbs at or near those wavelengths.", "Sunlight (AM1.5G) offers 14.9 mA/cm² above the band gap of 1.99 eV, of which a film 500 nm thick on a mirror, with no reflection at its front, absorbs 11.0. With only the radiative loss of a perfect absorber with that gap, a film's efficiency would be 17.0%.", "The remaining notes are on the crystal's structure and ground state.", "In our tests on compounds of Rh, Ir, Pd, Pt or Au with oxygen or a halogen, so narrow a gap in r²SCAN+rVV10 was typically 45 to 65% narrower than HSE06's, which may itself be too wide."]}, "run_times": {"this_property": ["HSE06 single point with band energies (6 atoms, 135 k-points, bands at 7 k-points): 27 s on 16 vCPUs (Intel Xeon).", "r²SCAN+rVV10 single point with independent-particle optics (6 atoms, 135 k-points, 69 bands, k·p interpolation between the k-points): 52 s on 4 vCPUs (Intel Xeon).", "r²SCAN+rVV10 single point with independent-particle optics (6 atoms, 135 k-points, 1 k-point for the optics, 20 empty bands): 44 s on 4 vCPUs (Intel Xeon).", "Together these used 14 vCPU-minutes."]}}